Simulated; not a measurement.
{"formula": "Be3N2", "space_group": "Ia-3", "property": "Raman spectrum", "method": {"name": "harmonic modes at Γ, from force constants, Born charges and Raman tensors by perturbation theory in r²SCAN, with Placzek's formula for a powder's areas at 532 nm and 300 K, off resonance", "program": "The DFT code, with our own scripts for the modes, their symmetries and their areas", "known_error": "In our tests on 40 insulators, half of 110 measured Raman lines were met within 1.4%, and nine in ten within 7%; the line of largest area was the one that is measured strongest in 8 of 10 crystals (whose spectra we took from memory), and no efficiency was set against a measured one."}, "notes": ["Strongest means of largest area. Widths aren't calculated, and a narrow line may stand taller.", "Only a few kinds of bond are examined in naming a mode's motion, so it may also stretch others.", "The remaining notes are on the crystal's structure and ground state.", "The gap in r²SCAN is typically 20 to 30% too narrow, by our tests."], "structure": {"cell": {"a": 8.114}, "sites": [["Be", "48e", 0.1043, 0.1361, 0.6302], ["N", "8a", 0, 0, 0], ["N", "24d", 0.271, 0, 0.25]], "relaxed_in": "r²SCAN", "starting_structure": "a measured one from the Crystallography Open Database"}, "values": {"lines_allowed_by_symmetry": 22, "strongest_line_cm-1": 662, "strongest_line_percent_of_area": 31, "strongest_line_efficiency_1e-9_per_cm_per_sr": 25, "total_efficiency_1e-9_per_cm_per_sr": 80, "lines": [{"frequency_cm-1": 405, "symmetry": "Ag", "area_percent_of_strongest": "<1", "kinetic_energy_and_motion": "Be 80%, N 20%"}, {"frequency_cm-1": 412, "symmetry": "Tg", "area_percent_of_strongest": 21, "kinetic_energy_and_motion": "Be 66%, N 34%"}, {"frequency_cm-1": 426, "symmetry": "Tg", "area_percent_of_strongest": 9, "kinetic_energy_and_motion": "N 67%, Be 33%"}, {"frequency_cm-1": 437, "symmetry": "Eg", "area_percent_of_strongest": 4, "kinetic_energy_and_motion": "Be 85%, N 15%"}, {"frequency_cm-1": 447, "symmetry": "Tg", "area_percent_of_strongest": 3, "kinetic_energy_and_motion": "Be 58%, N 42%"}, {"frequency_cm-1": 464, "symmetry": "Tg", "area_percent_of_strongest": "<1", "kinetic_energy_and_motion": "Be 98%"}, {"frequency_cm-1": 499, "symmetry": "Tg", "area_percent_of_strongest": 11, "kinetic_energy_and_motion": "Be 86%"}, {"frequency_cm-1": 504, "symmetry": "Eg", "area_percent_of_strongest": 27, "kinetic_energy_and_motion": "Be 90%"}, {"frequency_cm-1": 583, "symmetry": "Tg", "area_percent_of_strongest": 3, "kinetic_energy_and_motion": "Be 61%, N 39%; stretches Be–N"}, {"frequency_cm-1": 602, "symmetry": "Tg", "area_percent_of_strongest": "<1", "kinetic_energy_and_motion": "Be 55%, N 45%"}, {"frequency_cm-1": 625, "symmetry": "Tg", "area_percent_of_strongest": 60, "kinetic_energy_and_motion": "Be 68%, N 32%"}, {"frequency_cm-1": 662, "symmetry": "Ag", "area_percent_of_strongest": 100, "kinetic_energy_and_motion": "Be 73%, N 27%"}, {"frequency_cm-1": 688, "symmetry": "Tg", "area_percent_of_strongest": 36, "kinetic_energy_and_motion": "N 50%, Be 50%; stretches Be–N"}, {"frequency_cm-1": 717, "symmetry": "Eg", "area_percent_of_strongest": 2, "kinetic_energy_and_motion": "N 72%, Be 28%; stretches Be–N"}, {"frequency_cm-1": 735, "symmetry": "Tg", "area_percent_of_strongest": 14, "kinetic_energy_and_motion": "Be 65%, N 35%"}, {"frequency_cm-1": 744, "symmetry": "Ag", "area_percent_of_strongest": 29, "kinetic_energy_and_motion": "N 54%, Be 46%; stretches Be–N"}, {"frequency_cm-1": 750, "symmetry": "Tg", "area_percent_of_strongest": "<1", "kinetic_energy_and_motion": "Be 51%, N 49%; stretches Be–N"}, {"frequency_cm-1": 764, "symmetry": "Tg", "area_percent_of_strongest": 1, "kinetic_energy_and_motion": "Be 79%, N 21%"}, {"frequency_cm-1": 915, "symmetry": "Tg", "area_percent_of_strongest": "<1", "kinetic_energy_and_motion": "Be 62%, N 38%; stretches Be–N"}, {"frequency_cm-1": 980, "symmetry": "Ag", "area_percent_of_strongest": "<1", "kinetic_energy_and_motion": "Be 100%"}, {"frequency_cm-1": 1000, "symmetry": "Eg", "area_percent_of_strongest": "<1", "kinetic_energy_and_motion": "Be 98%"}, {"frequency_cm-1": 1006, "symmetry": "Tg", "area_percent_of_strongest": "<1", "kinetic_energy_and_motion": "Be 67%, N 33%; stretches Be–N"}], "optical_modes_by_where_symmetry_allows_them": {"Raman": "4Ag + 4Eg + 14Tg", "infrared": "16Tu", "neither Raman nor infrared": "5Au + 5Eu"}, "mean_electronic_permittivity": 4.31}, "ground_state": {"method": "r²SCAN", "program": "dft", "energy_above_hull_meV_per_atom": 0, "magnetic_order": "none"}, "notes_on_the_results": {"notes": ["In the vibration at 662 cm⁻¹, with the largest move of an atom taken as 0.1 Å, the first-order changes of length include −0.03 to +0.05 Å for Be–N (1.70 to 1.79 Å long, and changing most at 1.79).", "For the three strongest lines, the sites with at least 15% of the kinetic energy are: Be (73%) and N2 (27%) in the Ag line at 662 cm⁻¹; Be (68%) and N2 (32%) in the Tg line at 625 cm⁻¹; N2 (50%) and Be (50%) in the Tg line at 688 cm⁻¹. An element's sites are numbered in the structure's order.", "A separate calculation of its harmonic spectrum, by frozen waves, found no imaginary mode at its own wavevectors."]}, "run_times": {"this_property": ["r²SCAN DFPT Γ-point phonons, permittivity and Born charges with their ground state (40 atoms, 32 k-points, further k-points of its own for the field's response): 30 s on 16 vCPUs (AMD EPYC).", "r²SCAN DFPT Raman tensors and χ⁽²⁾ with their ground state (40 atoms, 3×3×3 k-mesh, 4×4×4 k-mesh for the density and further k-points of its own for the field's response): 43 s on 16 vCPUs (Intel Xeon).", "Together these used 19 vCPU-minutes."]}}